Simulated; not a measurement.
{"formula": "Mg3IrO6", "space_group": "R-3", "property": "infrared spectrum", "method": {"name": "r²SCAN, from the harmonic vibrations at Γ and the Born charges, with those charges from Berry phases, and with the electronic permittivity in HSE06", "program": "dft", "known_error": "In our tests of r²SCAN on 200 measured infrared and Raman lines of 41 crystals, half of the frequencies were within 1.6% and nine in ten within 7%, soft ones worst, but no intensity was compared with a measurement; none of those tests was on a magnet."}, "notes": ["In our tests HSE06's electronic permittivity was 5% below the measured one in MnO, and 7 to 25% below PBEsol+U's in four oxides.", "By symmetry, the optical modes are 9Ag + 9Eg, seen in Raman spectra alone; and 10Au + 10Eu, seen in infrared spectra alone.", "The lines are at their harmonic, transverse frequencies. Stability away from Γ wasn't calculated. Intensities are areas, averaged over directions and for a mole of the formula as it's written. A relative one has the largest as 100, and is null where symmetry forbids the line. Brackets give the direction of the field that is absorbed. Only the main shares of the kinetic energy are given. A line with no motion named may still stretch bonds.", "The values leave out spin–orbit coupling.", "The remaining notes are on the crystal's structure and ground state.", "With spin–orbit coupling a gap in r²SCAN is usually too narrow, so it needn't be nearer the real one than the gap without.", "The magnetic orders were compared without spin–orbit coupling, which is strong on Ir, and can change which is lowest.", "r²SCAN can choose the wrong magnetic order, or give one to a crystal that really has none."], "caution": "The crystal's structure or ground state is in some doubt; see the notes after the results.", "structure": {"cell": {"a": 8.581, "c": 10.18}, "sites": [["Mg", "18f", 0.0423, 0.2676, 0.2072], ["Ir", "3a", 0, 0, 0], ["Ir", "3b", 0, 0, 0.5], ["O", "18f", 0.0239, 0.1867, 0.8837], ["O", "18f", 0.024, 0.2005, 0.3991]], "relaxed_in": "r²SCAN", "starting_structure": "a calculated one from the Alexandria database"}, "values": {"infrared_active_lines": 20, "strongest_line_cm-1": 619, "its_intensity_km_per_mol": 2881, "total_intensity_km_per_mol": 9882, "highest_polar_longitudinal_frequency_cm-1": 786, "lines": [{"frequency_cm-1": 119, "symmetry": "Eu (⊥ c)", "relative_intensity": 0, "raman_active": false, "kinetic_energy": "Ir 76%"}, {"frequency_cm-1": 128, "symmetry": "Au (∥ c)", "relative_intensity": 0, "raman_active": false, "kinetic_energy": "Ir 75%"}, {"frequency_cm-1": 200, "symmetry": "Eu (⊥ c)", "relative_intensity": 1, "raman_active": false, "kinetic_energy": "Mg 62%, O 31%"}, {"frequency_cm-1": 206, "symmetry": "Eg", "relative_intensity": null, "raman_active": true, "kinetic_energy": "O 58%, Mg 42%"}, {"frequency_cm-1": 239, "symmetry": "Au (∥ c)", "relative_intensity": 0, "raman_active": false, "kinetic_energy": "Mg 82%"}, {"frequency_cm-1": 244, "symmetry": "Eg", "relative_intensity": null, "raman_active": true, "kinetic_energy": "O 88%"}, {"frequency_cm-1": 256, "symmetry": "Ag", "relative_intensity": null, "raman_active": true, "kinetic_energy": "Mg 59%, O 41%"}, {"frequency_cm-1": 261, "symmetry": "Eu (⊥ c)", "relative_intensity": 58, "raman_active": false, "kinetic_energy": "Mg 65%, O 28%", "motion": "stretches Mg–O"}, {"frequency_cm-1": 263, "symmetry": "Ag", "relative_intensity": null, "raman_active": true, "kinetic_energy": "O 96%"}, {"frequency_cm-1": 266, "symmetry": "Au (∥ c)", "relative_intensity": 2, "raman_active": false, "kinetic_energy": "Mg 57%, Ir 26%, O 18%"}, {"frequency_cm-1": 269, "symmetry": "Eg", "relative_intensity": null, "raman_active": true, "kinetic_energy": "Mg 70%, O 30%"}, {"frequency_cm-1": 269, "symmetry": "Ag", "relative_intensity": null, "raman_active": true, "kinetic_energy": "Mg 81%, O 19%"}, {"frequency_cm-1": 283, "symmetry": "Au (∥ c)", "relative_intensity": 13, "raman_active": false, "kinetic_energy": "O 60%, Mg 34%"}, {"frequency_cm-1": 298, "symmetry": "Eu (⊥ c)", "relative_intensity": 10, "raman_active": false, "kinetic_energy": "Mg 50%, O 34%, Ir 16%"}, {"frequency_cm-1": 323, "symmetry": "Au (∥ c)", "relative_intensity": 2, "raman_active": false, "kinetic_energy": "O 88%", "motion": "stretches Mg–O"}, {"frequency_cm-1": 333, "symmetry": "Ag", "relative_intensity": null, "raman_active": true, "kinetic_energy": "O 62%, Mg 38%", "motion": "stretches Mg–O"}, {"frequency_cm-1": 336, "symmetry": "Eg", "relative_intensity": null, "raman_active": true, "kinetic_energy": "Mg 83%, O 17%"}, {"frequency_cm-1": 347, "symmetry": "Eu (⊥ c)", "relative_intensity": 6, "raman_active": false, "kinetic_energy": "O 62%, Mg 28%"}, {"frequency_cm-1": 348, "symmetry": "Ag", "relative_intensity": null, "raman_active": true, "kinetic_energy": "Mg 96%", "motion": "stretches Mg–O"}, {"frequency_cm-1": 355, "symmetry": "Eg", "relative_intensity": null, "raman_active": true, "kinetic_energy": "Mg 76%, O 24%"}, {"frequency_cm-1": 362, "symmetry": "Eu (⊥ c)", "relative_intensity": 2, "raman_active": false, "kinetic_energy": "O 88%"}, {"frequency_cm-1": 386, "symmetry": "Au (∥ c)", "relative_intensity": 30, "raman_active": false, "kinetic_energy": "O 72%, Mg 27%", "motion": "stretches Mg–O"}, {"frequency_cm-1": 397, "symmetry": "Au (∥ c)", "relative_intensity": 2, "raman_active": false, "kinetic_energy": "O 66%, Mg 26%", "motion": "stretches Mg–O"}, {"frequency_cm-1": 412, "symmetry": "Eu (⊥ c)", "relative_intensity": 47, "raman_active": false, "kinetic_energy": "O 55%, Mg 36%", "motion": "stretches Mg–O"}, {"frequency_cm-1": 425, "symmetry": "Eg", "relative_intensity": null, "raman_active": true, "kinetic_energy": "O 91%", "motion": "stretches Mg–O"}, {"frequency_cm-1": 433, "symmetry": "Ag", "relative_intensity": null, "raman_active": true, "kinetic_energy": "O 98%"}, {"frequency_cm-1": 451, "symmetry": "Ag", "relative_intensity": null, "raman_active": true, "kinetic_energy": "O 83%, Mg 17%", "motion": "stretches Mg–O"}, {"frequency_cm-1": 455, "symmetry": "Eu (⊥ c)", "relative_intensity": 16, "raman_active": false, "kinetic_energy": "O 79%", "motion": "stretches Mg–O"}, {"frequency_cm-1": 479, "symmetry": "Eg", "relative_intensity": null, "raman_active": true, "kinetic_energy": "O 93%", "motion": "stretches Mg–O"}, {"frequency_cm-1": 480, "symmetry": "Au (∥ c)", "relative_intensity": 2, "raman_active": false, "kinetic_energy": "O 67%, Mg 24%"}, {"frequency_cm-1": 592, "symmetry": "Au (∥ c)", "relative_intensity": 23, "raman_active": false, "kinetic_energy": "O 87%", "motion": "stretches Ir–O and Mg–O"}, {"frequency_cm-1": 619, "symmetry": "Eu (⊥ c)", "relative_intensity": 100, "raman_active": false, "kinetic_energy": "O 92%", "motion": "stretches Ir–O and Mg–O"}, {"frequency_cm-1": 655, "symmetry": "Eg", "relative_intensity": null, "raman_active": true, "kinetic_energy": "O 99%", "motion": "stretches Ir–O"}, {"frequency_cm-1": 655, "symmetry": "Eu (⊥ c)", "relative_intensity": 1, "raman_active": false, "kinetic_energy": "O 90%", "motion": "stretches Ir–O"}, {"frequency_cm-1": 673, "symmetry": "Au (∥ c)", "relative_intensity": 29, "raman_active": false, "kinetic_energy": "O 94%", "motion": "stretches Ir–O"}, {"frequency_cm-1": 703, "symmetry": "Eg", "relative_intensity": null, "raman_active": true, "kinetic_energy": "O 99%", "motion": "stretches Ir–O"}, {"frequency_cm-1": 745, "symmetry": "Ag", "relative_intensity": null, "raman_active": true, "kinetic_energy": "O 98%", "motion": "stretches Ir–O and Mg–O"}, {"frequency_cm-1": 781, "symmetry": "Ag", "relative_intensity": null, "raman_active": true, "kinetic_energy": "O 99%", "motion": "stretches Ir–O and Mg–O"}]}, "ground_state": {"method": "r²SCAN", "program": "dft", "energy_above_hull_meV_per_atom": 27, "magnetic_order": "ferrimagnetic"}, "notes_on_the_results": {"notes": ["The Born charges, as means over directions and each element's atoms, are 2.33 for Mg, 6.65 for Ir and −2.27 for O.", "The remaining notes are on the crystal's structure and ground state.", "Its opposed Ir moments are equal, as in an antiferromagnet, and it counts as ferrimagnetic only because no symmetry relates their sites.", "Without a U, the gap in r²SCAN of a compound with moments on an open d shell can be several times too narrow."]}, "run_times": {"this_property": ["r²SCAN finite-difference Γ-point phonons with their ground state (20 atoms, 196 k-points, spin-polarised): 13 min on 16 vCPUs (AMD EPYC).", "r²SCAN single point with Berry-phase polarisation, 21 runs (20 atoms, 6×6×6 k-mesh, spin-polarised): 61 s to 2.7 min each on 16 vCPUs (AMD EPYC), summing to 48 min.", "HSE06 single point (20 atoms, 54 k-points, spin-polarised): 36 s on 16 vCPUs (AMD EPYC).", "HSE06 DFPT permittivity and Born charges with their ground state (20 atoms, 54 k-points, spin-polarised): 33 min on 32 vCPUs (AMD EPYC).", "Together these used 34 vCPU-hours."]}}